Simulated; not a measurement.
{"material": "Sn(100) on PtSi(111) (MnP structure)", "family": "metal films on silicides and a germanide", "design": {"metal": "Sn(100)", "substrate": "PtSi(111)"}, "interface": "Sn(100) on PtSi(111) (MnP structure)", "metal_structure": "β-tin", "model": "A clean film on a clean face, at 0 K. It is strained to a common cell with at least six of its atoms to a layer, and never to a smaller one or a multiple of that, even where the two lattices match, so it usually meets the face at many different sites. The work of adhesion is the work to part them, or twice the metal's surface energy if that is less. The contact angle follows from it by the Young–Dupré equation.", "method": "r²SCAN+rVV10 with PAW at 450 eV, in the DFT code. The learned potential PET-MAD searched for the face's reconstruction and the film's placing, and DFT relaxed the lowest that it found, with the ceramic's lower half held and the film's outer layers rigid. There is no dipole correction. Each material's crystal and surface energy, and an insulator's band edges, were calculated once beforehand, and aren't among this design's timed runs.", "check_against_measurements": {"summary": "No measurement of wetting was found for these crystals, so the values are unchecked. On insulating oxides and halides, the same method's changes were 0.73 J/m² off, against 0.84 for predicting none.", "properties": {}}, "caution": "Some of these results are doubtful; see the notes after them.", "work_of_adhesion_J_per_m2": 1.19, "work_to_part_J_per_m2": 1.68, "work_to_part_before_sides_relax_J_per_m2": 2.08, "work_to_part_by_PET_MAD_J_per_m2": 1.27, "contact_angle_degrees": 0, "metal_surface_energy_J_per_m2": 0.59, "ceramic_surface_energy_mean_of_both_faces_J_per_m2": 1.62, "first_layer_above_highest_ceramic_atom_angstrom": 1.79, "first_layer_to_nearest_ceramic_atom": {"Sn–Pt": {"least_angstrom": 2.69, "mean_angstrom": 2.88}, "Sn–Si": {"least_angstrom": 2.72, "mean_angstrom": 3.13}}, "in_the_top_angstrom_of_a_cell_of_the_bare_face": "3 Pt and 3 Si", "area_angstrom2": 133.1, "film_principal_strains": [0.0653, -0.036], "angle_as_laid_between_film_shortest_in_plane_bond_and_face_shortest_repeat_degrees": 62.3, "k_mesh": [4, 2, 1], "crystals": ["PtSi is indexed in Pnma, with a = 5.602 Å, b = 3.598 Å, c = 5.934 Å, as DFT relaxed it. It started from the Crystallography Open Database's entry 2106969, which PET-MAD relaxed first."], "structure_relaxed_by_PET_MAD": {"cell_angstrom": [[-1.945, 6.662, 0.0], [-18.03, -6.662, 0.0], [0.0, 0.0, 31.605]], "elements": ["Pt", "Pt", "Pt", "Si", "Si", "Si", "Pt", "Pt", "Pt", "Si", "Si", "Si", "Si", "Si", "Si", "Pt", "Pt", "Pt", "Si", "Si", "Si", "Pt", "Pt", "Pt", "Pt", "Pt", "Pt", "Si", "Si", "Si", "Pt", "Pt", "Pt", "Si", "Si", "Si", "Si", "Si", "Si", "Pt", "Pt", "Pt", "Si", "Si", "Si", "Pt", "Pt", "Pt", "Pt", "Pt", "Pt", "Si", "Si", "Si", "Pt", "Pt", "Pt", "Si", "Si", "Si", "Si", "Si", "Si", "Pt", "Pt", "Pt", "Si", "Si", "Si", "Pt", "Pt", "Pt", "Pt", "Pt", "Pt", "Si", "Si", "Si", "Pt", "Pt", "Pt", "Si", "Si", "Si", "Si", "Si", "Si", "Pt", "Pt", "Pt", "Si", "Si", "Si", "Pt", "Pt", "Pt", "Sn", "Sn", "Sn", "Sn", "Sn", "Sn", "Sn", "Sn", "Sn", "Sn", "Sn", "Sn", "Sn", "Sn", "Sn", "Sn", "Sn", "Sn", "Sn", "Sn", "Sn", "Sn", "Sn", "Sn", "Sn", "Sn", "Sn", "Sn", "Sn", "Sn", "Sn", "Sn", "Sn", "Sn", "Sn", "Sn", "Sn", "Sn", "Sn", "Sn", "Sn", "Sn", "Sn", "Sn", "Sn", "Sn", "Sn", "Sn", "Sn", "Sn", "Sn", "Sn", "Sn", "Sn", "Sn", "Sn"], "positions_angstrom": [[-11.663, -0.172, 5.5], [-5.005, -0.172, 5.5], [-18.321, -0.172, 5.5], [-7.315, -0.718, 5.728], [-2.602, 5.944, 5.728], [-13.974, -0.718, 5.728], [-9.111, 0.935, 6.179], [-2.453, 0.935, 6.179], [-15.769, 0.935, 6.179], [-7.456, 2.681, 6.113], [-0.798, 2.681, 6.113], [-12.17, -3.981, 6.113], [-11.719, 2.088, 5.836], [-5.06, 2.088, 5.836], [-16.432, -4.574, 5.836], [-8.134, -2.954, 6.345], [-3.42, 3.707, 6.345], [-14.792, -2.954, 6.345], [-9.911, -1.38, 6.524], [-5.198, 5.281, 6.524], [-16.57, -1.38, 6.524], [-12.407, -1.968, 7.447], [-5.748, -1.968, 7.447], [-19.065, -1.968, 7.447], [-13.368, 0.835, 7.76], [-6.71, 0.835, 7.76], [-18.082, -5.827, 7.76], [-9.189, 0.504, 8.471], [-2.531, 0.504, 8.471], [-15.848, 0.504, 8.471], [-11.014, 2.1, 8.751], [-4.355, 2.1, 8.751], [-15.727, -4.562, 8.751], [-7.586, -2.668, 8.802], [-2.872, 3.994, 8.802], [-14.244, -2.668, 8.802], [-11.569, -3.721, 8.902], [-6.855, 2.941, 8.902], [-18.227, -3.721, 8.902], [-10.061, -1.806, 9.015], [-5.347, 4.856, 9.015], [-16.719, -1.806, 9.015], [-11.854, -0.194, 9.291], [-5.196, -0.194, 9.291], [-18.512, -0.194, 9.291], [-7.732, -0.575, 10.049], [-3.018, 6.087, 10.049], [-14.39, -0.575, 10.049], [-8.629, 2.179, 10.38], [-2.002, 2.177, 10.397], [-13.358, -4.474, 10.364], [-11.166, 1.791, 11.149], [-4.492, 1.753, 11.17], [-15.896, -4.873, 11.141], [-11.008, -3.231, 11.396], [-6.248, 3.387, 11.418], [-17.663, -3.249, 11.411], [-9.495, -1.345, 11.554], [-4.767, 5.303, 11.59], [-16.163, -1.342, 11.541], [-6.867, -2.412, 11.634], [-2.17, 4.262, 11.644], [-13.537, -2.385, 11.612], [-12.032, -0.502, 11.721], [-5.338, -0.554, 11.713], [-18.683, -0.529, 11.724], [-7.129, 1.106, 12.037], [-0.496, 1.118, 11.998], [-13.81, 1.148, 12.019], [-9.637, 0.789, 12.661], [-2.98, 0.788, 12.744], [-16.283, 0.811, 12.635], [-8.694, -3.102, 13.104], [-3.945, 3.568, 13.186], [-15.341, -3.086, 13.121], [-11.163, -3.505, 13.865], [-6.366, 3.007, 13.931], [-17.701, -3.638, 13.918], [-6.195, -2.009, 14.138], [-1.404, 4.642, 14.182], [-12.902, -1.833, 14.161], [-11.286, -0.106, 14.323], [-4.55, -0.331, 14.37], [-17.888, -0.219, 14.269], [-8.919, -1.057, 14.434], [-4.102, 5.596, 14.494], [-15.532, -0.987, 14.335], [-7.344, 0.741, 14.439], [-0.514, 0.73, 14.375], [-14.018, 0.885, 14.419], [-9.148, 2.409, 14.726], [-2.341, 2.38, 14.662], [-13.777, -4.092, 14.725], [-11.54, 2.061, 15.372], [-4.725, 1.849, 15.345], [-16.023, -4.733, 15.371], [-9.996, 7.645, 17.128], [-11.031, 0.398, 17.451], [-13.767, 2.034, 17.156], [-17.951, 3.869, 17.307], [-20.974, 4.576, 16.959], [-22.042, -1.072, 17.265], [-7.064, 6.682, 17.398], [-8.52, 4.144, 16.907], [-11.482, 4.398, 16.951], [-14.988, 4.753, 16.918], [-16.207, 0.25, 16.903], [-19.62, 0.871, 17.233], [-22.552, 2.0, 17.357], [-25.732, 3.221, 17.425], [-6.134, 3.015, 20.304], [-9.093, 4.016, 20.188], [-12.214, 4.762, 20.137], [-15.283, 5.787, 20.22], [-16.58, 0.179, 20.161], [-19.689, 1.278, 20.242], [-23.04, 2.298, 20.319], [-9.608, 7.036, 20.256], [-10.656, 1.352, 20.266], [-13.859, 2.148, 20.232], [-17.004, 3.242, 20.17], [-20.268, 4.273, 20.192], [-21.33, -1.301, 20.244], [-24.339, -0.499, 20.316], [-10.245, 7.323, 23.172], [-11.431, 1.612, 23.172], [-14.563, 2.564, 23.172], [-17.694, 3.516, 23.172], [-20.825, 4.468, 23.172], [-22.012, -1.243, 23.172], [-7.113, 6.371, 23.172], [-8.489, 3.754, 23.172], [-11.621, 4.706, 23.172], [-14.752, 5.657, 23.172], [-15.939, -0.053, 23.172], [-19.07, 0.899, 23.172], [-22.202, 1.85, 23.172], [-25.333, 2.802, 23.172], [-6.141, 3.04, 26.105], [-9.272, 3.992, 26.105], [-12.404, 4.943, 26.105], [-15.535, 5.895, 26.105], [-16.722, 0.185, 26.105], [-19.853, 1.137, 26.105], [-22.984, 2.088, 26.105], [-9.462, 7.085, 26.105], [-10.648, 1.375, 26.105], [-13.78, 2.326, 26.105], [-16.911, 3.278, 26.105], [-20.042, 4.23, 26.105], [-21.229, -1.48, 26.105], [-24.361, -0.529, 26.105]]}, "structure_relaxed_by_DFT": {"cell_angstrom": [[-1.945, 6.662, 0.0], [-18.03, -6.662, 0.0], [0.0, 0.0, 31.605]], "elements": ["Pt", "Pt", "Pt", "Si", "Si", "Si", "Pt", "Pt", "Pt", "Si", "Si", "Si", "Si", "Si", "Si", "Pt", "Pt", "Pt", "Si", "Si", "Si", "Pt", "Pt", "Pt", "Pt", "Pt", "Pt", "Si", "Si", "Si", "Pt", "Pt", "Pt", "Si", "Si", "Si", "Si", "Si", "Si", "Pt", "Pt", "Pt", "Si", "Si", "Si", "Pt", "Pt", "Pt", "Pt", "Pt", "Pt", "Si", "Si", "Si", "Pt", "Pt", "Pt", "Si", "Si", "Si", "Si", "Si", "Si", "Pt", "Pt", "Pt", "Si", "Si", "Si", "Pt", "Pt", "Pt", "Pt", "Pt", "Pt", "Si", "Si", "Si", "Pt", "Pt", "Pt", "Si", "Si", "Si", "Si", "Si", "Si", "Pt", "Pt", "Pt", "Si", "Si", "Si", "Pt", "Pt", "Pt", "Sn", "Sn", "Sn", "Sn", "Sn", "Sn", "Sn", "Sn", "Sn", "Sn", "Sn", "Sn", "Sn", "Sn", "Sn", "Sn", "Sn", "Sn", "Sn", "Sn", "Sn", "Sn", "Sn", "Sn", "Sn", "Sn", "Sn", "Sn", "Sn", "Sn", "Sn", "Sn", "Sn", "Sn", "Sn", "Sn", "Sn", "Sn", "Sn", "Sn", "Sn", "Sn", "Sn", "Sn", "Sn", "Sn", "Sn", "Sn", "Sn", "Sn", "Sn", "Sn", "Sn", "Sn", "Sn", "Sn"], "positions_angstrom": [[-11.663, -0.172, 5.5], [-5.005, -0.172, 5.5], [-18.321, -0.172, 5.5], [-7.315, -0.718, 5.728], [-2.602, 5.944, 5.728], [-13.974, -0.718, 5.728], [-9.111, 0.935, 6.179], [-2.453, 0.935, 6.179], [-15.769, 0.935, 6.179], [-7.456, 2.681, 6.113], [-0.798, 2.681, 6.113], [-12.17, -3.981, 6.113], [-11.719, 2.088, 5.836], [-5.06, 2.088, 5.836], [-16.432, -4.574, 5.836], [-8.134, -2.954, 6.345], [-3.42, 3.707, 6.345], [-14.792, -2.954, 6.345], [-9.911, -1.38, 6.524], [-5.198, 5.281, 6.524], [-16.57, -1.38, 6.524], [-12.407, -1.968, 7.447], [-5.748, -1.968, 7.447], [-19.065, -1.968, 7.447], [-13.368, 0.835, 7.76], [-6.71, 0.835, 7.76], [-18.082, -5.827, 7.76], [-9.189, 0.504, 8.471], [-2.531, 0.504, 8.471], [-15.848, 0.504, 8.471], [-11.014, 2.1, 8.751], [-4.355, 2.1, 8.751], [-15.727, -4.562, 8.751], [-7.586, -2.668, 8.802], [-2.872, 3.994, 8.802], [-14.244, -2.668, 8.802], [-11.569, -3.721, 8.902], [-6.855, 2.941, 8.902], [-18.227, -3.721, 8.902], [-10.061, -1.806, 9.015], [-5.347, 4.856, 9.015], [-16.719, -1.806, 9.015], [-11.854, -0.194, 9.291], [-5.196, -0.194, 9.291], [-18.512, -0.194, 9.291], [-7.732, -0.575, 10.049], [-3.018, 6.087, 10.049], [-14.39, -0.575, 10.049], [-8.632, 2.195, 10.386], [-2.01, 2.194, 10.386], [-13.368, -4.457, 10.364], [-11.171, 1.829, 11.133], [-4.51, 1.79, 11.152], [-15.903, -4.83, 11.128], [-11.012, -3.206, 11.386], [-6.275, 3.41, 11.424], [-17.68, -3.222, 11.402], [-9.506, -1.326, 11.531], [-4.784, 5.317, 11.56], [-16.18, -1.324, 11.515], [-6.877, -2.401, 11.651], [-2.173, 4.271, 11.648], [-13.541, -2.371, 11.619], [-12.052, -0.471, 11.694], [-5.37, -0.522, 11.692], [-18.703, -0.504, 11.697], [-7.164, 1.116, 12.022], [-0.517, 1.134, 11.955], [-13.83, 1.163, 11.968], [-9.676, 0.79, 12.648], [-3.018, 0.786, 12.712], [-16.317, 0.816, 12.62], [-8.718, -3.101, 13.096], [-3.974, 3.55, 13.144], [-15.367, -3.086, 13.093], [-11.204, -3.478, 13.83], [-6.415, 3.035, 13.913], [-17.74, -3.621, 13.888], [-6.243, -1.984, 14.109], [-1.446, 4.642, 14.142], [-12.952, -1.837, 14.1], [-11.346, -0.11, 14.281], [-4.566, -0.351, 14.339], [-17.955, -0.192, 14.223], [-8.947, -1.047, 14.42], [-4.119, 5.583, 14.47], [-15.566, -0.977, 14.319], [-7.42, 0.794, 14.403], [-0.551, 0.736, 14.296], [-14.046, 0.897, 14.328], [-9.226, 2.434, 14.759], [-2.385, 2.372, 14.624], [-13.826, -4.102, 14.722], [-11.638, 2.044, 15.334], [-4.796, 1.816, 15.297], [-16.105, -4.711, 15.351], [-10.017, 7.592, 17.116], [-11.052, 0.399, 17.376], [-13.883, 2.025, 17.072], [-17.936, 3.833, 17.329], [-20.998, 4.624, 16.941], [-22.155, -1.115, 17.273], [-7.073, 6.649, 17.383], [-8.561, 4.128, 16.918], [-11.559, 4.376, 16.956], [-15.016, 4.778, 16.854], [-16.359, 0.18, 16.877], [-19.734, 0.855, 17.153], [-22.576, 2.046, 17.316], [-25.771, 3.171, 17.414], [-6.31, 3.071, 20.238], [-9.309, 3.938, 20.024], [-12.283, 4.642, 19.998], [-15.293, 5.717, 20.086], [-16.649, 0.091, 20.028], [-19.599, 1.307, 20.103], [-23.28, 2.374, 20.229], [-9.506, 6.989, 20.161], [-10.559, 1.144, 20.179], [-13.807, 2.049, 20.105], [-16.91, 3.176, 20.069], [-20.293, 4.243, 20.038], [-21.257, -1.233, 20.143], [-24.251, -0.496, 20.225], [-10.259, 7.312, 23.041], [-11.445, 1.602, 23.041], [-14.577, 2.553, 23.041], [-17.708, 3.505, 23.041], [-20.84, 4.457, 23.041], [-22.026, -1.254, 23.041], [-7.127, 6.36, 23.041], [-8.504, 3.743, 23.041], [-11.635, 4.695, 23.041], [-14.766, 5.646, 23.041], [-15.953, -0.064, 23.041], [-19.084, 0.888, 23.041], [-22.216, 1.84, 23.041], [-25.347, 2.791, 23.041], [-6.155, 3.029, 25.974], [-9.286, 3.981, 25.974], [-12.418, 4.933, 25.974], [-15.549, 5.884, 25.974], [-16.736, 0.174, 25.974], [-19.867, 1.126, 25.974], [-22.999, 2.078, 25.974], [-9.476, 7.074, 25.974], [-10.663, 1.364, 25.974], [-13.794, 2.316, 25.974], [-16.925, 3.267, 25.974], [-20.057, 4.219, 25.974], [-21.243, -1.491, 25.974], [-24.375, -0.54, 25.974]]}, "work_of_adhesion_is_capped": "The calculated work to part is larger than the metal's own work of cohesion, so the work of adhesion is the latter. The work to part is the interface's, and a margin of under about 0.1 J/m² doesn't settle which would break first.", "notes_on_the_results": {"warnings": ["The first layer's atoms have moved sideways against one another by 0.6 Å in rms, so that layer has turned or rearranged under the rest of the film, and the results are for that structure. In PET-MAD this placing takes 1.27 J/m² to part, against a median of 1.25 for all 16.", "The ceramic's highest atom, from which the height is taken, is one Pt that stands 0.43 Å higher than the top of the bare face. It needn't have risen alone."]}, "run_times": ["search of a film's placings with PET-MAD (152 atoms): 96 s on 16 vCPUs (AMD EPYC).", "r²SCAN+rVV10 relaxation of a slab, 5 runs (56 to 152 atoms): 110 to 827 s each on 16 vCPUs (AMD EPYC, Intel Xeon)."]}